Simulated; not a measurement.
{"formula": "LuVO4", "space_group": "I4_1/amd", "property": "the optical frequencies, with the atoms that move in each", "method": {"name": "lattice dynamics at Γ, starting from the crystal as relaxed in r²SCAN0", "program": "our DFT code", "run_in": "r²SCAN0", "as_run": ["Our DFT code calculated the vibrations at Γ by perturbation theory in r²SCAN0, for the relaxed crystal. The force constants come from a coarser k-mesh than usual, and are corrected by the change that r²SCAN shows between the two."], "in_general": "The harmonic frequencies at the zone centre of the primitive cell are calculated in the ground state's own method and magnetic order, for a metal or an insulator. They leave out the longitudinal shift, anharmonicity and the rest of the zone, so they can't show that a crystal is stable. Against 15 or more crystals' measurements, r²SCAN's and HSE06's highest frequency was typically 2 or 3% off, more if soft. Our DFT code gives the force constants, or VASP the forces on displaced atoms, from which our own scripts take them. The scripts impose the crystal's symmetry and the acoustic sum rule, and find the modes."}, "notes": ["Our DFT code calculated the vibrations at Γ by perturbation theory in r²SCAN0, for the relaxed crystal. The force constants come from a coarser k-mesh than usual, and are corrected by the change that r²SCAN shows between the two."], "values": {"lowest_optical_vibration_at_Γ_in_cm⁻¹": 103, "highest_vibration_at_Γ_without_the_longitudinal_shift_in_cm⁻¹": 970}, "structure": {"origin_choice": 2, "cell": {"a": 6.99, "c": 6.19}, "sites": [["Lu", "4a", 0, 0.75, 0.125], ["V", "4b", 0, 0.25, 0.375], ["O", "16h", 0, 0.0644, 0.2007]], "relaxed_in": "r²SCAN0", "starting_structure": "a measured one from the Crystallography Open Database"}, "notes_on_the_results": {"notes": ["Optical vibrations at Γ in cm⁻¹, each with the element that has the largest share of its kinetic energy: 103 (100% O), 111 (×2, 86% Lu), 119 (97% Lu), 165 (×2, 84% O), 186 (×2, 35% O), 197 (50% O), 198 (100% O), 255 (×2, 94% O), 256 (×2, 53% O), 275 (51% O), 279 (100% O), 329 (×2, 81% O), 374 (100% O), 398 (100% O), 415 (×2, 87% O), 467 (66% O), 476 (100% O), 514 (79% O), 823 (×2, 67% O), 851 (62% O), 863 (69% O), 885 (×2, 71% O), 950 (100% O), 970 (100% O). In a polar crystal these are the transverse frequencies.", "Each element's frequency in cm⁻¹, if one of its atoms moved in every primitive cell, all in step, with the other atoms held, as a root mean square over sites and directions: Lu 136, V 537 and O 526. The root mean square of all the frequencies at Γ, with the three acoustic ones as zero, is 485 cm⁻¹."]}, "run_times": {"this_calculation": ["Our DFT code, r²SCAN0 DFPT Γ-point phonons with their ground state (12 atoms, 32 k-points): 16 min on 16 vCPUs (Intel Xeon).", "Our DFT code, r²SCAN DFPT Γ-point phonons with their ground state (12 atoms, 32 k-points): 30 s on 4 vCPUs (AMD EPYC).", "Our DFT code, r²SCAN DFPT Γ-point phonons with their ground state (12 atoms, 4×4×4 k-mesh): 9 s on 16 vCPUs (AMD EPYC).", "Together these used 4.5 vCPU-hours."]}}